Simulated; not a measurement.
{"formula": "Hg2I3Cl", "space_group": "Pmm2", "property": "refractive index and optical absorption", "method": {"name": "r²SCAN+rVV10 by independent particles, moved to HSE06's gap, without excitons, local fields, phonons or spin–orbit coupling", "program": "dft", "known_error": "In our tests on 54 crystals with direct gaps over 1.2 eV, it missed the refractive index measured below the gap by 3% on average, while Abbe numbers were about a quarter too high, and absorption near the edge was often only half the measured."}, "notes": ["Local fields would lower the index and the absorption most for light polarised perpendicular to its layers. In our tests on four layered semiconductors, that index less the one within the layers was 0.2 to 0.6 too high, so a large birefringence may be half the real one, and a small one many times too small or of the wrong sign. If p, d or f levels of Hg and I form a band edge, spin–orbit coupling mixes them, which can shrink the spread between polarisations.", "The onsets share the error of HSE06's gap. In our tests on 150 semiconductors to which it gave 1 to 4 eV, HSE06 missed the measured gap by 0.3 eV on average, and was up to about 1 eV too narrow in ionic ones.", "The remaining notes are on the crystal's structure and ground state.", "The gap of a halide in r²SCAN+rVV10 is typically 25 to 35% too narrow, by our tests.", "With spin–orbit coupling a gap in r²SCAN+rVV10 is usually too narrow, so it needn't be nearer the real one than the gap without."], "caution": "Some of these results are doubtful; see the notes after them.", "values": {"refractive_index_at_long_wavelengths": 2.29, "electronic_permittivity": 5.26, "refractive_index_at_589_nm": 2.57, "refractive_index_at_589_nm_by_polarisation": {"along a": 2.45, "along b": 2.71, "along c": 2.55}, "birefringence_at_long_wavelengths": 0.135, "birefringence_at_589_nm": 0.269, "abbe_number": null, "onset_of_direct_absorption_at_1_per_μm_eV": 2.0, "onset_above_band_gap_eV": 0.13, "onset_of_direct_absorption_at_10_per_μm_eV": 2.92, "direct_absorption_at_589_nm_per_μm": 2.0, "efficiency_of_an_ideal_solar_cell_0.5_μm_thick_by_direct_absorption_percent": 21.7}, "structure": {"cell": {"a": 4.332, "b": 4.441, "c": 11.464}, "sites": [["Hg", "1a", 0, 0, 0], ["Hg", "1d", 0.5, 0.5, 0.4642], ["I", "1b", 0, 0.5, 0.309], ["I", "1b", 0, 0.5, 0.8521], ["I", "1c", 0.5, 0, 0.617], ["Cl", "1c", 0.5, 0, 0.1199]], "relaxed_in": "r²SCAN+rVV10", "starting_structure": "a calculated one from the Open Quantum Materials Database"}, "ground_state": {"method": "r²SCAN+rVV10", "program": "dft", "energy_above_hull_meV_per_atom": 26, "magnetic_order": "none"}, "notes_on_the_results": {"notes": ["Every transition is moved up by 0.61 eV, which makes the least direct gap 1.87 eV, as in HSE06. That is also its band gap.", "The transition across r²SCAN+rVV10's least direct gap, at Γ, is allowed: its Kane energy 2|p|²/m is 1.16 eV, as a mean over polarisations (3.5 along a, 0.00 along b and 0.00 along c). Another strong transition lies only 0.14 eV higher, and isn't counted.", "Some polarisation reaches 1 per μm at 1.89 eV, and at 2.43 eV all of them do, a spread of 0.54 eV. By axis, it is first reached at 1.89 eV along a, 2.02 eV along b and 2.43 eV along c.", "Up to 9 eV, the mean ε₂, smoothed by 0.1 eV, has peaks of 6.2 at 3.9 eV and 6.1 at 7.9 eV.", "Light of 589 nm lies above the direct gap, so the index there is the real part of a complex one, which we haven't tested and which can change fast with the wavelength. The mean index rises by 0.1648 from 656 to 486 nm, for an Abbe number of 9.5, which doesn't count, since the crystal absorbs at or near those wavelengths.", "Sunlight (AM1.5G) offers 17.8 mA/cm² above the band gap of 1.87 eV, of which a film 500 nm thick on a mirror, with no reflection at its front, absorbs 15.1. With only the radiative loss of a perfect absorber with that gap, a film's efficiency would be 21.7%.", "Spin–orbit coupling, which is left out, narrows the least direct gap by 0.27 eV, and may move the onsets by as much. The absorption at 589 nm could then be much stronger.", "The remaining notes are on the crystal's structure and ground state.", "The crystal's relaxation moved far from the starting structure."]}, "run_times": {"this_property": ["HSE06 single point with band energies (6 atoms, 72 k-points, bands at 3 k-points): 50 s on 16 vCPUs (Intel Xeon).", "r²SCAN+rVV10 single point with independent-particle optics (6 atoms, 80 k-points, 40-point k-mesh for the optics, 87 bands, k·p interpolation between the k-points): 51 s on 4 vCPUs (Intel Xeon).", "r²SCAN+rVV10 single point with independent-particle optics (6 atoms, 80 k-points, 1 k-point for the optics, 11 empty bands): 31 s on 4 vCPUs (Intel Xeon).", "Together these used 19 vCPU-minutes."]}}